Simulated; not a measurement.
{"formula": "SrCu4As2", "space_group": "R-3m", "property": "electron–phonon coupling and superconductivity", "method": {"name": "An attempt at harmonic phonons and their coupling to the electrons by linear response in r²SCAN, without spin–orbit coupling", "program": "dft", "known_error": "In our tests, several metals that have been made had an imaginary phonon in PBEsol, and of the 48 that didn't, three had one in r²SCAN."}, "values": {"electron_phonon_coupling_lambda": null, "superconducting_temperature_K": null}, "structure": {"cell": {"a": 4.159, "c": 23.598}, "sites": [["Sr", "3a", 0, 0, 0], ["Cu", "6c", 0, 0, 0.1447], ["Cu", "6c", 0, 0, 0.4412], ["As", "6c", 0, 0, 0.2476]], "relaxed_in": "r²SCAN", "starting_structure": "a measured one from the Crystallography Open Database"}, "ground_state": {"method": "r²SCAN", "program": "dft", "energy_above_hull_meV_per_atom": 28, "magnetic_order": "none"}, "notes_on_the_results": {"notes": ["No value is given. In r²SCAN it has an imaginary harmonic phonon, of 5.3i meV at q = (0, 0.5, 1) in the reciprocal axes of the cell that is given. The crystal may distort, or be held by its atoms' own motion, or the functional may be wrong. In that phonon, Cu has 87% of the atoms' mean square displacement and As 13%. That displacement is 100% in the plane of a and b. Of the mean square motion between Cu and its nearest neighbours (Cu and As), 2% is along the bonds and the rest across them."]}, "run_times": {"this_property": ["r²SCAN single point, 2 runs (7 atoms): 5 s (100 k-points) and 13 s (864 k-points) on 4 vCPUs (Intel Xeon).", "r²SCAN relaxation (7 atoms, 392 k-points, 2 steps): 15 s on 4 vCPUs (Intel Xeon Platinum 8259CL).", "r²SCAN DFPT electron–phonon coupling with its ground state, Boltzmann resistivity and Eliashberg equations, stopped early after an imaginary phonon (7 atoms, 432 k-points, 16-point q-mesh): 2.2 min on 60 vCPUs (Intel Xeon).", "Together these used 2.3 vCPU-hours."]}}